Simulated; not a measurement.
{"formula": "BaSnO3", "space_group": "Pm-3m", "property": "band gap's change with temperature", "method": {"name": "the non-adiabatic theory of Allen, Heine and Cardona, with r²SCAN's electrons and harmonic phonons from displaced atoms in a supercell", "program": "VASP 6.6.1, with our DFT code for the Born charges and the electronic permittivity; UPET 0.3.1 for the learned potentials; phonopy 4.13.0 to test the phonons; and our own scripts for the force constants, the longest polar waves and Fröhlich's estimate", "known_error": "In our tests on tetrahedral group IV, III–V and II–VI semiconductors, 12 slopes near 300 K were typically 12% off measurement, mostly too gentle, and 15 zero-point shifts 40% off (most against the values in Miglio et al., arXiv:2011.12765), mostly too large in size, but other crystals may err far more: in LiH the method missed nearly all of the gap's measured fall from 0 to 300 K."}, "notes": ["Each shift, and each change of the cell, is from the static crystal, whose atoms are at rest. A band edge's shift is positive upward in energy. The edges' wave vectors are the ground state's, and a real or warm crystal may order its valleys otherwise. Excitons, spin–orbit coupling and the phonons' anharmonicity are left out.", "The phonons were calculated in one supercell, of 80 atoms and with one wave vector for its electrons, and interpolated to a mesh of 20×20×20, with a correction for longer polar waves.", "A broadening of the levels by 20 meV leaves the polar phonons' part of the slope unsure by about 20%, and usually too steep.", "Fröhlich's binding, αħω, is what the field of the polar phonons alone would give a carrier at its band edge, and is only for comparison. Its mass is the square of the mean of √m over directions and over the edge's bands, a polar phonon's energy from the edge.", "The remaining notes are on the crystal's structure and ground state.", "The gap of an oxide of Zn, Cd, In or tetravalent Sn in r²SCAN is often half the real one."], "caution": "Some of these results are doubtful; see the notes after them.", "values": {"slope_at_300_K_meV_per_K": null, "zero_point_shift_meV": null, "shift_at_300_K_meV": null, "change_from_0_to_300_K_meV": null, "band_gap_at_300_K_in_r²SCAN_eV": null, "by_vibrations_at_a_fixed_lattice": {"slope_at_300_K_meV_per_K": -0.17, "zero_point_shift_meV": -255, "shift_at_300_K_meV": -270}, "valence_edge_at_a_fixed_lattice": {"at": "R", "slope_at_300_K_meV_per_K": 0.29, "zero_point_shift_meV": 205, "shift_at_300_K_meV": 249}, "conduction_edge_at_a_fixed_lattice": {"at": "Γ", "slope_at_300_K_meV_per_K": 0.12, "zero_point_shift_meV": -50, "shift_at_300_K_meV": -20}, "frohlich_coupling": {"hole": 3.5, "electron": 1.2}, "frohlich_binding_meV": {"hole": 205, "electron": 71}, "frohlich_mass_m_e": {"hole": 1.7, "electron": 0.2}, "mean_electronic_permittivity": 4.3, "mean_static_permittivity": 18.5, "mean_polar_phonon_meV": 58, "mean_phonon_meV": 36, "rms_displacement_along_one_axis_pm": {"O": {"0 K": 6.1, "300 K": 9.2}, "Sn": {"0 K": 2.8, "300 K": 5.0}, "Ba": {"0 K": 3.5, "300 K": 7.3}}}, "measured": ["The measured band gap is 3.17 eV, an indirect gap, at 5 K, by optical absorption, on a single crystal, taken here to be of the form with space group Pm-3m (Galazka et al., Journal of Physics: Condensed Matter, 2017).", "A measured gap includes the effects of vibrations and of spin–orbit coupling, which usually narrow it, and an optical one is lower again by the exciton's binding. Where the gap is indirect, a value that isn't said to be direct or indirect may be the lowest direct gap.", "Measured: electronic permittivity 3.39 (single crystal, 298 K, melt-grown, ellipsometry).", "Measured: electronic permittivity 3.39 (cubic perovskite, single crystal).", "Measured: static permittivity 18 (cubic perovskite).", "Measured: static permittivity 17 (perovskite)."], "structure": {"cell": {"a": 4.131}, "sites": [["Ba", "1a", 0, 0, 0], ["Sn", "1b", 0.5, 0.5, 0.5], ["O", "3c", 0, 0.5, 0.5]], "relaxed_in": "r²SCAN", "starting_structure": "a measured one from the Crystallography Open Database"}, "ground_state": {"method": "r²SCAN", "program": "our DFT code", "energy_above_hull_meV_per_atom": 0, "band_gap_eV": 1.56, "band_gap_with_spin_orbit_eV": 1.57, "magnetic_order": "none"}, "notes_on_the_results": {"notes": ["The thermal expansion is left out, since in the learned potential PET-OMAD, which relaxes the structure in place of DFT, some modes change so steeply with strain that the approximation fails by 300 K, as it does near a soft mode or in a very anharmonic crystal.", "Taken at face value it gives a mean linear coefficient of 15.9 × 10⁻⁶/K.", "Without the expansion there are no totals, and the values at a fixed lattice aren't those of a real crystal.", "Halving that mesh moves the shifts at 0 and 300 K by 31 and 26 meV, and the slope by 0.02 meV/K.", "In VASP's runs for the vibrations, the gap between the wave vectors of the ground state's edges is 1.59 eV before any shift."]}, "run_times": {"this_property": ["Our DFT code, r²SCAN single point (5 atoms, 256 k-points): 3 s on 4 vCPUs (Intel Xeon).", "Our DFT code, r²SCAN DFPT permittivity and Born charges with their ground state (5 atoms, 256 k-points, 256-point k-mesh for the field's response in a reduced basis): 2.1 min on 4 vCPUs (Intel Xeon).", "The learned potential PET-OMAD, relaxation, and quasi-harmonic phonons in supercells (5-atom unit cell): 29 s on 4 vCPUs (AMD EPYC)."]}}